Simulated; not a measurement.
{"formula": "Ca3Mg3Zn2", "space_group": "P-62m", "property": "Bader charges", "method": {"name": "r²SCAN, with Bader's analysis of the density", "program": "our DFT code", "known_error": "In our tests on over 100 crystals, our DFT code's and VASP's mean charges of an element differed by 0.01 e in the median, and by about 0.3 e at most, in perchlorates, where our DFT code's match a calculation with all the electrons."}, "notes": ["A Bader charge is not an oxidation state: in a salt it's usually smaller, and in an alloy it also counts how the atoms share the space.", "Our own script averages the atoms' charges, and gives any maximum of the density on a bond between two like atoms of a non-metal or metalloid to those atoms.", "Electrons between the atoms, as in an electride, count as an atom's unless the density has a maximum there."], "structure": {"cell": {"a": 7.829, "c": 4.051}, "sites": [["Ca", "3f", 0.4117, 0, 0], ["Mg", "3g", 0.7637, 0, 0.5], ["Zn", "2d", "1/3", "2/3", 0.5]], "relaxed_in": "r²SCAN", "starting_structure": "a calculated one from the Alexandria database"}, "values": {"mean_charges_e": {"Ca": 1.29, "Mg": 0.14, "Zn": -2.13}, "mean_basin_volumes_Å3": {"Ca": 16.4, "Mg": 27.0, "Zn": 42.5}}, "ground_state": {"method": "r²SCAN", "program": "our DFT code", "energy_above_hull_meV_per_atom": 76, "magnetic_order": "none"}, "run_times": {"this_property": ["Our DFT code, r²SCAN single point with Bader charges (8 atoms, 588 k-points): 27 s on 4 vCPUs (AMD EPYC)."]}}